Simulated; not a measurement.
{"formula": "ZrPt2Zn2", "space_group": "I4/mmm", "property": "plasma frequency and Fermi velocity", "method": {"name": "r²SCAN", "program": "The DFT code and BoltzTraP2 26.3.1", "known_error": "In our tests on 28 metals, its plasma frequencies missed the measured ones by 13% in the median and were mostly too high, most of all in the magnets Fe and FeSn, at 1.7 and 2.6 times the measured."}, "notes": ["BoltzTraP2 interpolated the bands from 525 irreducible k-points. The sums over the Fermi surface are at 300 K, without spin–orbit coupling. The plasma frequency is Drude's, unscreened. All electrons are taken to have one mean free path λ, which isn't calculated. Correlations that make electrons heavier are left out."], "structure": {"cell": {"a": 3.575, "c": 13.122}, "sites": [["Zr", "2a", 0, 0, 0], ["Pt", "4e", 0, 0, 0.3974], ["Zn", "4d", 0, 0.5, 0.25]], "relaxed_in": "r²SCAN", "starting_structure": "a calculated one from the Alexandria database"}, "values": {"plasma_frequency_eV": 5.24, "rms_fermi_velocity_1e5_m_per_s": 6.55, "resistivity_times_mean_free_path_1e-16_ohm_m2": 12.5, "lowest_plasma_frequency_eV": 3.89, "highest_plasma_frequency_eV": 5.8, "resistivity_times_mean_free_path_along_best_axis_1e-16_ohm_m2": 10.3, "resistivity_times_mean_free_path_along_worst_axis_1e-16_ohm_m2": 21.6}, "ground_state": {"method": "r²SCAN", "program": "dft", "energy_above_hull_meV_per_atom": 80, "magnetic_order": "none"}, "notes_on_the_results": {"notes": ["The plasma frequency is 5.80 eV in the ab plane and 3.89 along c, with a root mean square of 5.24. On their own k-mesh, these sums have 0.41 states per eV and atom at the Fermi level.", "The resistivity times λ is 10.3 × 10⁻¹⁶ Ω m² in the ab plane and 21.6 along c, with a harmonic mean of 12.5.", "The remaining notes are on the crystal's structure and ground state.", "Another structure of this formula, one from Alexandria in space group P2_1/m, lies 54 meV per atom below the crystal."]}, "run_times": {"this_property": ["r²SCAN single point with band energies, 5 runs (5 atoms, 512 k-points): from 11 s (bands at 100 k-points) to 23 s (bands at 320 k-points) on 4 vCPUs (Intel Xeon), summing to 92 s.", "BoltzTraP2, band interpolation and Boltzmann transport, 3 runs (5 atoms, 5 bands): from 12 s (525 irreducible k-points) to 19 s (244 irreducible k-points) on 4 vCPUs (AMD EPYC), summing to 47 s.", "Together these used 9.3 vCPU-minutes."]}}